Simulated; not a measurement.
{"formula": "MgZn7Se8", "space_group": "F-43m", "property": "doping limits", "method": {"name": "r²SCAN supercells of the charged native defects, at one k-point, corrected for their size, and set against HSE06's band edges, with the energies of some that come near setting a limit from a larger supercell of 128 atoms", "program": "VASP 6.6.1, with our DFT code for the band edges and the permittivity, and pydefect 0.10.1 for the correction", "known_error": "Where two crystals' limits differed by 0.75 eV or more, the one with the lower value had reached the higher measured carrier density in 26 of 26 p-type pairs, mostly against three oxides, and 36 of 47 n-type ones, and in wide gaps the limits can be too hopeful by 0.7 eV or more."}, "notes": ["The limits are from vacancies of Mg, Zn and Se; interstitial Mg, Zn and Se; the antisites Se on Mg, Se on Zn, Mg on Se and Zn on Se. Net charges are in brackets, with any spin. With its electrons paired, each is taken at its usual charges, or, if it has none, at growing charges of both signs, up to one that is too great for it, and beyond 4 only as far as its ions' full charges lead. Unpaired electrons are tried where one of those states has a level for them. A listed state needn't be the defect's stable one anywhere in the gap, and at a high charge may include carriers that the host traps beside it. The supercell has 64 atoms, and its images lie 11.4 Å apart. There, at one mean-value k-point, away from Γ, VASP relaxed 97 defect structures with PBEsol, and then, with r²SCAN, each defect's best at each charge that it held. A relaxation stops, often at its first step in the second functional, once it is predicted to gain under 4 meV more in the first or 8 meV in the second, and that gain is counted. One that runs out of steps may have up to 50 meV left. The size correction (after Kumagai and Oba) uses a static permittivity of 9.1.", "A limit is the Fermi level at which the first of these native defects costs nothing, and says nothing of whether a dopant dissolves or is shallow.", "The remaining notes are on the crystal's structure and ground state.", "The gap in r²SCAN is typically 20 to 30% too narrow, by our tests."], "caution": "Some of these results are doubtful; see the notes after them.", "structure": {"cell": {"a": 11.402}, "sites": [["Mg", "4a", 0, 0, 0], ["Zn", "4b", 0.5, 0.5, 0.5], ["Zn", "24g", 0, 0.25, 0.25], ["Se", "16e", 0.128, 0.128, 0.128], ["Se", "16e", 0.6251, 0.6251, 0.6251]], "relaxed_in": "r²SCAN", "starting_structure": "an ordered model of a disordered alloy, made by putting other elements into a structure from the Materials Project or the Crystallography Open Database and relaxing it with the learned potential PET-OMat"}, "values": {"host_band_gap_eV": 2.49, "p_type_limit_above_valence_band_eV": -0.29, "n_type_limit_below_conduction_band_eV": -0.15, "growth_for_these_limits": "the best for each doping"}, "ground_state": {"method": "r²SCAN", "program": "our DFT code", "energy_above_hull_meV_per_atom": 9, "magnetic_order": "none"}, "notes_on_the_results": {"notes": ["Aligned by the mean electrostatic potential, HSE06's valence-band top lies 0.33 eV below r²SCAN's, and its conduction-band bottom 0.20 eV above r²SCAN's, whose gap is 1.95 eV with the supercell's settings. The chemical potentials are bounded by the crystal's competing phases, calculated in our DFT code with r²SCAN at 0 K. Any lower form of its own formula is ignored. These energies put the crystal 9 meV per atom above its competing phases of other formulas, which is within the functional's error, so it is taken as level with them, which narrows the chemical potentials' range or fixes them.", "With r²SCAN, VASP also relaxed the defects that come within 0.2 eV of setting a limit in a larger supercell, of 128 atoms whose images lie 16.1 Å apart, and corrected them likewise. That changed their energies by +0.03 eV for interstitial Mg (2+), +0.10 eV for Se on Mg (2+), +0.04 eV for interstitial Zn (2+), +0.12 eV for Se on Zn (2+), +0.05 eV for the Se vacancy (2+), +0.03 eV for the Mg vacancy (2−) and +0.06 eV for the Zn vacancy (2−). The results include those changes, while the structures and the other defects' energies are the first cell's. The first cell alone gave a p-type limit of −0.26 eV and an n-type limit of −0.14 eV. In our tests, doubling the cell once more moved such defects' pinning levels by 0.03 eV on average, either way, and by 0.16 at most.", "p-type limit: −0.29 eV, counted from the valence-band top into the gap, and so inside the band. Only with the Fermi level there would interstitial Mg (2+) and Se on Mg (2+) cost nothing. In a gap this wide, the error in that edge leaves it open whether p-type doping is hindered. This is with chemical potentials, counted from the elements at 0 K, of −2.94 eV for Mg, −1.70 eV for Zn and 0.00 eV for Se, in equilibrium with solid MgSe from the Materials Project and solid ZnSe from the Materials Project.", "In that growth, with the Fermi level at the valence-band top, the formation energies, in the order in which the donors would pin it, are 0.58 eV for interstitial Mg (2+), 0.58 eV for Se on Mg (2+), 0.69 eV for interstitial Zn (2+), 0.73 eV for Se on Zn (2+), 0.94 eV for the Se vacancy (2+), 3.32 eV for Mg on Se (4+), 3.67 eV for Zn on Se (4+), 0.93 eV for Se on Mg (+, spin 1/2), 0.96 eV for Se on Zn (+, spin 1/2), 3.60 eV for Mg on Se (3+, spin 1/2), 3.62 eV for Zn on Se (3+, spin 1/2), 3.22 eV for Zn on Se (2+), 4.10 eV for Mg on Se (2+), 4.73 eV for Zn on Se (+, spin 1/2) and 5.62 eV for Mg on Se (+, spin 1/2). Where a defect costs more at a greater charge, by these energies it never takes that charge with the Fermi level in the gap. Interstitial Mg (2+) has 4 Se at 2.49 Å and 6 Zn at 3.03 Å.", "n-type limit: −0.15 eV, counted from the conduction-band bottom into the gap, and so inside the band. Only with the Fermi level there would the Mg vacancy (2−) cost nothing. In a gap this wide, the error in that edge leaves it open whether n-type doping is hindered. This is with chemical potentials, counted from the elements at 0 K, of −1.24 eV for Mg, 0.00 eV for Zn and −1.70 eV for Se, in equilibrium with elemental Zn, solid MgSe from the Materials Project and solid ZnSe from the Materials Project.", "In that growth, with the Fermi level at the conduction-band bottom, the formation energies, in the order in which the acceptors would pin it, are 0.31 eV for the Mg vacancy (2−), 0.38 eV for the Zn vacancy (2−), 2.15 eV for the Se vacancy (2−), 4.98 eV for Zn on Se (4−), 4.11 eV for Zn on Se (3−, spin 1/2), 2.76 eV for Zn on Se (2−), 4.08 eV for Se on Mg (2−), 4.11 eV for Mg on Se (2−), 2.08 eV for the Se vacancy (−, spin 1/2), 2.17 eV for the Mg vacancy (−, spin 1/2), 4.43 eV for interstitial Se (2−), 2.24 eV for the Zn vacancy (−, spin 1/2), 2.46 eV for Zn on Se (−, spin 1/2), 3.90 eV for Mg on Se (−, spin 1/2), 4.56 eV for Se on Mg (−, spin 1/2) and 4.86 eV for interstitial Se (−, spin 1/2). Where a defect costs more at a greater charge, by these energies it never takes that charge with the Fermi level in the gap. Around the Mg vacancy (2−), its 4 nearest Se (at first 2.53 Å away) move about 0.2 Å inwards.", "HSE06 often falls short in a gap this wide. DD-RSH-CAM, a hybrid whose exact exchange follows the crystal's screening in r²SCAN, puts the band edges 3.2 eV apart, by our DFT code and without spin–orbit coupling. With its edges in place of HSE06's, the same defects would give a p-type limit of 0.03 eV and an n-type limit of 0.20 eV. In our tests on four oxides and nitrides, published n-type limits lay within about 0.2 eV of DD-RSH-CAM's, and three p-type ones between the two hybrids'.", "Se on Mg (4+), Se on Mg (3+), Se on Zn (4+) and Se on Zn (3+) are left out, since each doesn't hold that charge here, and takes electrons from the valence band or from distant atoms. Se on Mg (4−), Se on Mg (3−), Mg on Se (4−) and Mg on Se (3−) are left out, since each doesn't hold that charge here, and gives electrons to the conduction band or to distant atoms. Whether a defect holds a charge was tested only in PBEsol or r²SCAN, so a state that is left out might be held with the Fermi level between r²SCAN's band edge and HSE06's. Both limits lie beyond r²SCAN's own band edges, so such a state could pin the Fermi level sooner. A hole or an electron in a wide orbital that is made of a band's own states is taken to move with that band's edge from r²SCAN to HSE06. The formation energies above include that change, which is 0.33 eV for the Mg vacancy (−, spin 1/2), 0.33 eV for the Zn vacancy (−, spin 1/2) and 0.20 eV for Zn on Se (3−, spin 1/2)."]}, "run_times": {"this_property": ["Our DFT code, r²SCAN single point (16 atoms, 3×3×3 k-mesh): 11 s on 4 vCPUs (AMD EPYC).", "Our DFT code, HSE06 single point with band energies (16 atoms, 3×3×3 k-mesh, bands at 1 k-point): 47 s on 16 vCPUs (AMD EPYC).", "Our DFT code, r²SCAN single point with band energies (16 atoms, 4×4×4 k-mesh, bands at 4 k-points): 15 s on 4 vCPUs (AMD EPYC).", "Our DFT code, r²SCAN DFPT Γ-point phonons, permittivity and Born charges with their ground state (16 atoms, 4×4×4 k-mesh, further k-points of its own for the field's response): 81 s on 16 vCPUs (AMD EPYC).", "pydefect, finite-size charge corrections, 135 runs: 1 to 4 s each on 4 vCPUs, summing to 5.2 min.", "Our DFT code, r²SCAN DFPT permittivity and Born charges with their ground state (16 atoms, 4×4×4 k-mesh, further k-points of its own for the field's response): 29 s on 16 vCPUs (AMD EPYC).", "Our DFT code, RPA@r²SCAN dielectric matrix at one q-point with its ground state (16 atoms, 1 k-point, 1,546 empty bands, 150 eV screening cutoff): 25 s on 16 vCPUs (AMD EPYC).", "Our DFT code, DD-RSH-CAM single point (16 atoms, 3×3×3 k-mesh): 38 s on 16 vCPUs (AMD EPYC).", "Our DFT code, DD-RSH-CAM's screened stand-in single point with band energies (16 atoms, 3×3×3 k-mesh, bands at 1 k-point): 72 s on 16 vCPUs (AMD EPYC).", "Its runs, timed or not, include those on the perfect crystal, and any on an element, but not those behind its hull of competing phases."]}}